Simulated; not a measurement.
{"title": "The residual resistivity of RhAl (CsCl type) with Al on sites of Rh, 11.8 for each 100 of all its sites, which is 24% of its Rh sites", "composition, at.%": {"Rh": 38.2, "Al": 61.8}, "the perfect crystal": "RhAl (CsCl type), Pm-3m (221)", "series": ["The residual resistivity of RhAl (CsCl type) with Al on sites of Rh", "The residual resistivity of RhAl (CsCl type) with defects, about 12 for each 100 of all the crystal's sites", "The residual resistivity of aluminides with Al on sites of the other element, about 12 for each 100 of all the crystal's sites"], "method": "The Kubo–Greenwood formula, summed by our own script on the levels and velocities of plane-wave PAW DFT in VASP 6.6.1, in r²SCAN, PBEsol and LDA, all on structures that PBEsol relaxed at 400 eV on 2×2×2 k-points. Each method has one self-consistent run on each cell, on 8 other inequivalent k-points, at 400 eV, with a Gaussian smearing of 0.1 eV and the PBE PAW datasets Al and Rh. The runs have no spin, and no moments were tried. A periodic cell conducts perfectly by itself, so each one's conductivity, as a mean over directions, was summed with an added scattering rate η of 0.1 to 0.5 eV (a Lorentzian's half width), and fitted to 1/(ρ + aη) + cη. The result is the cells' mean ρ, and the extrapolation is our own. The atoms are at rest, so it leaves out phonons, as well as grain boundaries, surfaces, spin–orbit coupling and localisation beyond the cell.", "structures found by": "Three supercells of different shapes each had 106 Rh and 106 Al sites. In each, 25 random Rh atoms were replaced by Al. Each cell was shaken and relaxed on the learned potential PET-MAD, and PBEsol then relaxed its atoms and its cell. The disorder is frozen in, and wasn't annealed. We didn't calculate whether the crystal would hold so much, or would hold it in this form, so a real film may instead have other defects, clusters or a second phase.", "our tests": "We compared about 680 of our results with about 3 defects for each 100 sites, in PBEsol, with the dilute limit by another method and program, which they needn't match exactly. In hosts with ample carriers, about 530 defects with no spin gave a median of 0.99 times that limit, with four fifths between 0.78 and 1.22 times, and all between 0.3 and 2.5. Another 70 weak scatterers, whose limit is under 5 µΩ·cm, gave 0.8 to 2.3 times, and 34 that were run with spin 0.2 to 1.9. In semimetals and other hosts with few carriers, 46 gave 0.1 to 3.3 times. That leaves out the cases that we call unresolved and ten whose guests lay in another place, and no larger amount was compared. The functionals share these errors, so their spread is no bound on them.", "lab check": "This method narrowly passed its lab check on crystals. r²SCAN (or PBEsol, for three with moments) was off by a factor of 1.32 on average, where our limit for passing is 1.35, against the measured residual resistivities of 21 crystals with 2 to 26% of vacancies or solutes. It gave 0.6 to 1.3 times the measured value, but 3.5 times for one nitride whose perfect crystal is unstable. It put in the right order all ten pairs that differ only in amount, and whose measured values differ by over 20%. None had interstitials or exchanged atoms, and none was of NiAl, TiN, Ru, Mo, Rh or Ir.", "doubts": ["Some of these results are doubtful; see the notes after them."], "results": {"r²SCAN": {"the residual resistivity, in µΩ·cm": 98.9, "the same from each cell alone, µΩ·cm": [108, 102, 86.7], "the same from η of 0.2 to 0.6 eV, µΩ·cm": 102, "the same for the perfect crystal, which should give zero, µΩ·cm": 0.7, "states at the Fermi level, per eV and atom": 0.35, "the perfect crystal's states there": 0.23}, "PBEsol": {"the residual resistivity, in µΩ·cm": 95.8, "the same from each cell alone, µΩ·cm": [104, 98.7, 85.0], "the same from η of 0.2 to 0.6 eV, µΩ·cm": 99.2, "the same for the perfect crystal, which should give zero, µΩ·cm": 0.7, "states at the Fermi level, per eV and atom": 0.37, "the perfect crystal's states there": 0.25}, "LDA": {"the residual resistivity, in µΩ·cm": 94.8, "the same from each cell alone, µΩ·cm": [102, 98.0, 84.3], "the same from η of 0.2 to 0.6 eV, µΩ·cm": 98.2, "the same for the perfect crystal, which should give zero, µΩ·cm": 0.7, "states at the Fermi level, per eV and atom": 0.37, "the perfect crystal's states there": 0.25}}, "the methods' range, as % of their mean": 4, "the resistivity over the number of defects for each 100 of all the sites, µΩ·cm": {"r²SCAN": 8.4, "PBEsol": 8.1, "LDA": 8.0}, "each element's rough share of the states at the Fermi level within the atoms' spheres, in r²SCAN, %": {"Rh": 89, "Al": 11}, "the relaxed cells, in PBEsol": {"density, g/cm³": 6.75, "the perfect crystal's density, g/cm³": 8.22, "swelling over the perfect crystal with as many sites, % by volume (unsure by 0.5 points or more)": 5.0, "the largest principal strain of any cell against the perfect crystal, at equal volumes, % (unsure by up to 2 points)": 4.4, "rms move of the atoms from their sites, Å": 0.18, "shortest and typical distance from an atom of the first element to the nearest of the second, Å": {"Rh–Rh": [2.85, 2.95], "Rh–Al": [2.45, 2.53], "Al–Al": [2.52, 2.66]}}, "the first cell": {"vectors, Å": [[-0.036, -11.976, 5.913], [3.1, -5.98, -11.829], [15.555, 3.035, 2.948]], "atoms, Å": [["Al", 4.69, -10.53, -7.46], ["Al", 4.76, -16.5, -4.45], ["Al", 5.04, -13.37, -4.43], ["Al", 3.32, -14.62, -3.08], ["Al", 4.73, -13.2, -1.36], ["Al", 3.28, -12.06, -5.73], ["Al", 4.7, -10.41, -4.26], ["Al", 4.65, -10.41, -1.44], ["Al", 4.53, -10.4, 1.42], ["Al", 4.44, -10.48, 4.31], ["Al", 3.23, -8.92, -8.93], ["Al", 4.78, -7.47, -7.47], ["Al", 4.7, -7.52, -4.32], ["Al", 4.76, -7.55, -1.44], ["Al", 4.51, -7.53, 1.37], ["Al", 4.49, -7.44, 4.35], ["Al", 4.55, -4.55, -7.52], ["Al", 2.98, -6.14, -6.02], ["Al", 4.56, -4.7, -4.31], ["Al", 2.86, -6.16, -2.87], ["Al", 4.71, -4.69, -1.51], ["Al", 4.44, -4.56, 1.37], ["Al", 7.78, -10.47, -7.51], ["Al", 4.7, -13.22, 1.53], ["Al", 3.26, -2.84, -2.91], ["Al", 4.8, -1.33, -1.48], ["Al", 4.64, -1.41, 1.42], ["Al", 7.68, -16.45, -4.39], ["Al", 7.7, -13.45, -4.46], ["Al", 7.62, -13.47, -1.33], ["Al", 7.84, -10.49, -4.44], ["Al", 7.74, -10.34, -1.36], ["Al", 7.92, -10.31, 1.41], ["Al", 6.38, -11.7, 2.98], ["Al", 7.95, -10.32, 4.49], ["Al", 7.92, -7.54, -7.57], ["Al", 6.25, -9.0, -5.92], ["Al", 7.93, -7.53, -4.35], ["Al", 7.79, -7.47, -1.43], ["Al", 7.87, -7.5, 1.44], ["Al", 7.76, -7.52, 4.35], ["Al", 6.05, -8.98, 5.79], ["Al", 10.82, -13.48, -4.44], ["Al", 7.89, -4.43, -7.48], ["Al", 6.37, -5.98, -5.93], ["Al", 7.85, -4.47, -4.35], ["Al", 7.85, -4.52, -1.51], ["Al", 7.95, -4.51, 1.45], ["Al", 6.17, -6.02, 2.8], ["Al", 7.63, -4.42, 4.35], ["Al", 6.05, -3.11, -5.82], ["Al", 7.73, -13.46, 1.52], ["Al", 7.83, -1.52, -1.44], ["Al", 6.17, -3.12, 0.01], ["Al", 7.78, -1.41, 1.42], ["Al", 10.79, -7.48, -7.44], ["Al", 10.87, -16.4, -4.45], ["Al", 10.96, -13.38, -1.55], ["Al", 10.76, -10.47, -4.43], ["Al", 9.19, -12.01, -2.83], ["Al", 10.91, -10.45, -1.46], ["Al", 10.85, -10.47, 1.51], ["Al", 10.83, -10.39, 4.42], ["Al", 10.81, -7.49, -4.47], ["Al", 10.9, -7.45, -1.48], ["Al", 10.92, -7.41, 1.51], ["Al", 10.95, -7.54, 4.36], ["Al", 13.95, -13.59, -4.4], ["Al", 10.85, -4.52, -7.46], ["Al", 10.9, -4.56, -4.37], ["Al", 10.82, -4.52, -1.56], ["Al", 10.78, -4.56, 1.54], ["Al", 10.84, -4.37, 4.42], ["Al", 9.46, -2.9, -5.89], ["Al", 10.93, -1.35, -4.33], ["Al", 10.76, -1.41, -1.56], ["Al", 10.68, -1.41, 1.52], ["Al", 13.81, -7.43, -7.41], ["Al", 10.86, 1.59, 1.57], ["Al", 13.71, -13.54, -1.39], ["Al", 12.37, -11.97, -5.95], ["Al", 13.9, -10.38, -4.43], ["Al", 13.86, -10.38, -1.43], ["Al", 13.97, -10.48, 1.46], ["Al", 14.03, -10.4, 4.38], ["Al", 13.64, -7.56, -4.55], ["Al", 13.79, -7.55, -1.38], ["Al", 13.91, -7.45, 1.48], ["Al", 14.01, -7.55, 4.38], ["Al", 14.08, -7.5, 7.51], ["Al", 13.96, -4.52, -7.39], ["Al", 13.84, -4.37, -4.55], ["Al", 13.94, -4.44, -1.47], ["Al", 14.06, -4.52, 1.41], ["Al", 14.13, -4.46, 4.4], ["Al", 12.49, -5.98, 5.91], ["Al", 17.17, -10.49, -4.28], ["Al", 13.81, -1.42, -4.44], ["Al", 13.99, -1.43, -1.45], ["Al", 12.28, -2.97, 0.01], ["Al", 14.15, -1.43, 1.42], ["Al", 12.49, -2.9, 2.88], ["Al", 14.04, -1.38, 4.42], ["Al", 12.43, 0.09, 0.06], ["Al", 14.03, 1.61, 1.59], ["Al", 16.98, -4.53, -7.45], ["Al", 17.33, -13.33, -1.44], ["Al", 15.37, -12.08, -2.83], ["Al", 16.88, -10.38, -1.46], ["Al", 17.03, -10.39, 1.47], ["Al", 1.44, -13.44, 1.4], ["Al", 15.64, -8.86, -5.81], ["Al", 17.28, -7.45, -4.31], ["Al", 17.1, -7.48, -1.44], ["Al", 1.51, -10.51, -1.53], ["Al", 1.47, -10.48, 1.48], ["Al", 1.48, -10.45, 4.46], ["Al", 16.9, -4.72, -4.45], ["Al", 15.24, -6.19, -3.06], ["Al", 16.97, -4.71, -1.57], ["Al", 1.33, -7.66, -1.44], ["Al", 1.47, -7.51, 1.44], ["Al", 4.68, -13.5, -7.48], ["Al", 15.69, -2.78, -5.93], ["Al", 17.32, -1.1, -4.54], ["Al", 15.63, -2.83, -2.99], ["Al", 1.61, -4.29, -4.41], ["Al", 1.42, -4.4, -1.45], ["Al", 1.61, -4.56, 1.35], ["Al", 1.45, -1.43, -1.44], ["Al", 4.8, -7.4, -10.41], ["Rh", 18.6, -8.9, -5.92], ["Rh", 3.16, -5.96, -11.72], ["Rh", 3.29, -14.76, -5.73], ["Rh", 3.15, -12.01, -3.02], ["Rh", 3.01, -11.95, -0.01], ["Rh", 2.93, -12.03, 2.94], ["Rh", 3.28, -8.91, -5.93], ["Rh", 3.05, -8.9, -2.95], ["Rh", 2.98, -8.99, -0.06], ["Rh", 3.0, -8.98, 2.88], ["Rh", 2.83, -6.22, -8.66], ["Rh", 2.98, -6.06, -0.22], ["Rh", 3.04, -6.01, 2.87], ["Rh", 3.4, -2.94, -5.74], ["Rh", 3.18, -2.98, -0.23], ["Rh", 3.14, 0.01, -0.05], ["Rh", 6.26, -14.97, -5.95], ["Rh", 6.12, -14.93, -2.78], ["Rh", 6.22, -11.81, -5.94], ["Rh", 6.36, -11.88, -2.88], ["Rh", 6.3, -11.83, 0.19], ["Rh", 6.19, -8.98, -8.93], ["Rh", 6.32, -8.95, -2.97], ["Rh", 6.22, -8.93, 0.07], ["Rh", 6.15, -8.97, 3.0], ["Rh", 6.29, -5.97, -8.79], ["Rh", 6.33, -6.04, -3.03], ["Rh", 6.28, -5.95, 0.12], ["Rh", 6.14, -3.08, -2.95], ["Rh", 6.18, -3.06, 2.68], ["Rh", 6.26, 0.25, -0.13], ["Rh", 9.27, -14.82, -2.95], ["Rh", 9.28, -12.04, -6.05], ["Rh", 9.35, -11.98, -0.08], ["Rh", 9.19, -11.9, 2.94], ["Rh", 9.25, -8.99, -5.95], ["Rh", 9.37, -9.03, -2.9], ["Rh", 9.42, -8.92, -0.01], ["Rh", 9.38, -8.92, 2.93], ["Rh", 9.38, -8.85, 5.91], ["Rh", 9.35, -5.94, -8.95], ["Rh", 9.23, -5.97, -5.94], ["Rh", 9.36, -6.0, -2.97], ["Rh", 9.37, -5.99, -0.02], ["Rh", 9.33, -5.98, 3.09], ["Rh", 9.33, -2.96, -3.02], ["Rh", 9.45, -2.99, -0.01], ["Rh", 9.26, -2.96, 2.96], ["Rh", 9.36, 0.08, 0.0], ["Rh", 12.35, -14.98, -2.94], ["Rh", 12.51, -11.96, -3.09], ["Rh", 12.35, -11.91, 0.01], ["Rh", 12.39, -11.91, 3.1], ["Rh", 12.27, -9.09, -5.96], ["Rh", 12.34, -8.97, -2.95], ["Rh", 12.37, -8.96, 0.06], ["Rh", 12.45, -8.99, 2.95], ["Rh", 12.45, -8.94, 5.95], ["Rh", 12.37, -5.93, -8.87], ["Rh", 12.33, -5.97, -5.94], ["Rh", 12.48, -5.97, -2.95], ["Rh", 12.39, -5.86, 0.03], ["Rh", 12.44, -5.86, 3.09], ["Rh", 12.14, -2.97, -5.88], ["Rh", 12.42, -2.95, -2.87], ["Rh", 12.42, -0.14, 2.86], ["Rh", 15.5, -14.82, -2.77], ["Rh", 15.35, -12.04, -0.14], ["Rh", 15.51, -12.06, 2.87], ["Rh", 15.4, -8.85, -3.07], ["Rh", 15.46, -8.93, -0.02], ["Rh", 15.5, -8.97, 2.89], ["Rh", 15.48, -8.94, 5.92], ["Rh", 15.36, -6.18, -5.82], ["Rh", 15.42, -6.02, -0.13], ["Rh", 15.45, -6.04, 2.95], ["Rh", 15.41, -5.98, 5.95], ["Rh", 15.75, -2.96, -0.17], ["Rh", 15.46, -2.97, 2.9], ["Rh", 15.49, 0.1, -0.03], ["Rh", 15.6, 0.09, 3.08]]}, "notes_on_the_results": {"doubts": ["A cell changed its shape by 4%, which a film's surroundings might not allow."]}, "run_times": ["relaxations with the learned potential PET-MAD, and not DFT, 4 runs (212 atoms): 36 to 1,563 s each on 4 vCPUs (AMD EPYC, Intel Xeon).", "PBEsol relaxation, in VASP, 4 runs (212 atoms): 643 to 2,973 s each on 32 vCPUs (AMD EPYC).", "r²SCAN single point with optical matrix elements, in VASP, 6 runs (212 atoms): 1,139 to 2,872 s each on 32 vCPUs (AMD EPYC, Intel Xeon).", "PBEsol single point with optical matrix elements, in VASP, 6 runs (212 atoms): 793 to 2,042 s each on 32 vCPUs (AMD EPYC, Intel Xeon).", "LDA single point with optical matrix elements, in VASP, 6 runs (212 atoms): 850 to 1,676 s each on 32 vCPUs (AMD EPYC, Intel Xeon)."]}